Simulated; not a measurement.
{"formula": "Li2FeTiO4", "space_group": "Cc", "property": "relaxed structure and formation energy", "method": {"name": "r²SCAN+U (U = 2.5 eV on Fe and 1.4 eV on Ti)", "program": "dft", "known_error": "On oxides and halides with a U in our tests, it missed measured formation enthalpies by 0.03 eV per atom and volumes by 1% on average. Its competing phases and elements may have used any of our builds. Put on one zero, their energies agreed within 0.13 meV per atom in nine of ten, but about one magnetic run in fifty ended in another state."}, "notes": ["A learned potential took the relaxation's first steps, and DFT finished it. No distortion of lower symmetry was looked for, except any that an order of spins or orbitals brings, so the crystal may be unstable against one.", "The hull is built from a list of measured and predicted phases of these elements, in the same method. Most of those were relaxed by a learned potential and then loosely by DFT, which in a few left the potential's cell as it was.", "The energies of the metals with a U, and of O₂, F₂ and Cl₂, each have a shift that is fitted to measured formation enthalpies.", "A label such as Li1 counts that element's sites, in the structure's order.", "The formation energy is relative to bcc Li, Fe's fitted energy, Ti's fitted energy and O₂'s fitted energy.", "Its gap is called direct or indirect in the zone of the magnetic cell, which is twice as large as the crystal's primitive cell and folds its bands.", "In our tests on oxides, the gap in r²SCAN with a U missed measured ones by 0.5 eV on average, and was about as often too wide as too narrow.", "r²SCAN+U can choose the wrong magnetic order, or give one to a crystal that really has none."], "caution": "Some of these results are doubtful; see the notes after them.", "values": {"formation_energy_eV_per_atom": -2.472, "energy_above_hull_meV_per_atom": 47, "band_gap_eV": 0.96, "gap_is_direct": false, "least_direct_gap_eV": 1.01, "density_g_per_cm3": 4.12, "volume_Å3_per_atom": 9.15, "magnetic_order": "antiferromagnetic", "kind_of_order_is_decided_in_this_method": true, "net_moment_μB_per_formula_unit": 0.0, "dimensions_of_bonding": 3, "is_polar": true, "nearest_neighbours_Å": {"Ti–O": 1.84, "Li–O": 2.01, "Fe–O": 2.04}, "neighbours": {"Li1": "6 O at 2.01 to 2.25 Å [LiO₆ octahedron, uneven bonds, angles 80 to 99°]", "Li2": "5 O at 2.03 to 2.09 Å [LiO₅ square pyramid]", "Fe": "6 O at 2.04 to 2.26 Å [FeO₆ octahedron, uneven bonds, angles 79 to 101°]", "Ti": "6 O at 1.84 to 2.24 Å [TiO₆ octahedron, uneven bonds, angles 84 to 96°]", "O1": "2 Ti at 2.00 and 2.08 Å, 2 Li at 2.03 and 2.09 Å and 2 Fe at 2.15 and 2.26 Å", "O2": "2 Ti at 1.84 and 2.24 Å and 4 Li at 2.07 to 2.25 Å", "O3": "1 Ti at 1.96 Å, 3 Li (1 at 2.01, 1 at 2.08 and 1 at 2.09 Å) and 2 Fe at 2.04 Å", "O4": "1 Ti at 1.95 Å, 2 Li at 2.04 and 2.09 Å and 2 Fe at 2.06 and 2.09 Å"}, "shortest_distances_of_other_pairs_Å": {"Li–Li": 2.78, "Li–Fe": 2.79, "Li–Ti": 2.82, "Fe–Ti": 2.87}, "lowest_mixture_of_other_formulas": [{"formula": "Li2TiO3", "space_group": "C2/c", "share_of_atoms": 0.75, "formation_energy_eV_per_atom": -2.877, "structure_is_from": "the Materials Project"}, {"formula": "Fe3O4", "space_group": "Imma", "share_of_atoms": 0.219, "formation_energy_eV_per_atom": -1.65, "structure_is_from": "the Materials Project"}, {"formula": "Fe", "share_of_atoms": 0.031}], "energy_above_that_mixture_meV_per_atom": 47}, "structure": {"cell": {"a": 5.768, "b": 5.759, "c": 8.819, "beta": 90.1}, "sites": [["Li", "4a", 0, 0.0025, 0], ["Li", "4a", 0.2445, 0.2535, 0.2857], ["Fe", "4a", 0.0022, 0.4966, 0.5078], ["Ti", "4a", 0.2283, 0.236, 0.7433], ["O", "4a", 0.0004, 0.4984, 0.751], ["O", "4a", 0.0062, 0.0069, 0.7452], ["O", "4a", 0.2559, 0.2503, 0.5226], ["O", "4a", 0.2553, 0.2526, 0.9631]], "relaxed_in": "r²SCAN+U (U = 2.5 eV on Fe and 1.4 eV on Ti)", "before_relaxation": {"source": "a calculated one from the Materials Project", "space_group": "Cc", "cell": {"a": 5.874, "b": 5.849, "c": 8.939, "beta": 90.07}, "sites": [["Li", "4a", 0, 0.0031, 0], ["Li", "4a", 0.2399, 0.2525, 0.2829], ["Fe", "4a", 0.0023, 0.4966, 0.5032], ["Ti", "4a", 0.2152, 0.2391, 0.7428], ["O", "4a", 0.0009, 0.4952, 0.7478], ["O", "4a", 0.0054, 0.0088, 0.7445], ["O", "4a", 0.2565, 0.2495, 0.5249], ["O", "4a", 0.2566, 0.2524, 0.9589]]}}, "notes_on_the_results": {"notes": ["Through its 6 O, Li1 shares edges with 2 Li, 4 Fe and 4 Ti, and corners with 8 Li (Li–O–Li 99 to 177°). Through its 5 O, Li2 shares edges with 2 Li, 2 Fe and 4 Ti, and corners with 6 Li (Li–O–Li 99 to 163°), 2 Fe and 1 Ti. Through its 6 O, Fe shares edges with 6 Li and 4 Ti, and corners with 2 Li and 6 Fe (Fe–O–Fe 158 to 179°). Through its 6 O, Ti shares edges with 8 Li and 4 Fe, and corners with 1 Li and 4 Ti (Ti–O–Ti 171 to 178°).", "Another structure of this formula, one from the Materials Project in space group Cm, lies 8 meV per atom below the crystal. That structure has a formation energy of −2.480 eV per atom and 9.2 Å³ per atom, and is listed with 8 atoms in its primitive cell. On its own mesh of k-points, that structure's gap is 1.3 eV in r²SCAN+U (a full calculation may find another magnetic order, and a gap that differs by about 1 eV).", "The lowest calculated mixture of competing phases rests on the fitted energy of Fe, with which that metal's compounds are usually off by 0.1 eV for each of its atoms, and seldom by over 0.3. Alloys and other metal-rich compounds of Fe are left out in r²SCAN+U, and one of them might lower the mixture.", "Occupations of the d shells' natural orbitals, out of 1 for each spin, with U = 2.5 eV on Fe and 1.4 eV on Ti: Fe, majority 1.00 × 2, 0.99 × 2, 0.98 and minority 0.93, 0.15, 0.10, 0.05 × 2; Ti, majority 0.30, 0.27, 0.20, 0.19, 0.17 and minority 0.30, 0.27, 0.20, 0.17 × 2.", "The electrons with a U may settle in several states, and this is the lowest that a search found in this cell."]}, "run_times": {"relaxation_and_ground_state": ["The learned potential PET-OMat, first guess at the structure, which DFT may not use (16 atoms): 12 s on 4 vCPUs (AMD EPYC).", "r²SCAN+U single point, 6 runs: from 23 s (16 atoms, 128 k-points, light settings) to 60 s (16 atoms, 64 k-points, spin-polarised) on 4 vCPUs (Intel Xeon), summing to 3.7 min.", "r²SCAN+U single point, 15 runs (spin-polarised): from 18 s (16 atoms, 128 k-points, light settings) to 85 s (32 atoms, 150 k-points) on 16 vCPUs (Intel Xeon), summing to 12 min.", "r²SCAN+U search for the lowest filling of the orbitals, 2 runs (spin-polarised, light settings): 37 s (32 atoms, 8 k-points) and 2.3 min (16 atoms, 16 k-points) on 4 vCPUs (Intel Xeon).", "r²SCAN+U relaxation, 2 runs (spin-polarised, 7 steps): 54 s (16 atoms, 128 k-points) and 63 s (32 atoms, 75 k-points) on 16 vCPUs (Intel Xeon).", "r²SCAN+U single point with band energies, 2 runs (32 atoms, 150 k-points, spin-polarised): 78 s (bands at 27 k-points) and 1.9 min (bands at 137 k-points) on 16 vCPUs (Intel Xeon).", "Together these used 5.0 vCPU-hours."]}}